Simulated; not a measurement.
{"formula": "CaIn2O4", "space_group": "Fd-3m", "property": "surface energy and band edges", "of": {"face": "(1 0 0)", "terminations": ["half a plane of Ca, with 2 O at 1.03 Å beneath it as cut", "half a plane of Ca, with 2 O at 1.03 Å beneath it as cut"]}, "method": {"name": "r²SCAN on a slab, with HSE06 for the band edges that are marked so", "program": "dft", "known_error": "In our tests on ten faces, ionisation energies were on average 0.4 eV off in HSE06 and 0.8 in r²SCAN, and up to 1.1 and 1.7 too low (MgO), and seven faces' affinities 0.3 and 0.4 eV off on average, and up to 0.9 and 1.2; the surface energy is untested."}, "notes": ["The band edges are the crystal's own, and leave out the face's states in the gap, which either side may hold.", "The cut leaves half of one plane on each side, and a face that ends in a whole plane can have very different values.", "The cut breaks 9.3 In–O (2.20 Å) and 4.6 Ca–O (2.23 Å) bonds per nm², for the two new faces together.", "The slab's two sides end in the same planes, but their atoms may lie differently, so its energy and stress are their means, and any pair of numbers has one for each.", "The slab is bare and stoichiometric. A learned potential (PET-OMat) chose its cut and starting positions, from which r²SCAN relaxed it, with its middle held. A reconstruction may have been missed.", "The remaining notes are on the crystal's structure and ground state.", "The gap in r²SCAN is typically 20 to 30% too narrow, by our tests."], "caution": "Some of these results are doubtful; see the notes after them.", "structure": {"origin_choice": 2, "cell": {"a": 9.28}, "sites": [["Ca", "8a", 0.125, 0.125, 0.125], ["In", "16d", 0.5, 0.5, 0.5], ["O", "32e", 0.264, 0.264, 0.264]], "relaxed_in": "r²SCAN", "starting_structure": "a calculated one from the Materials Project", "slab": {"atoms": 140, "thickness_A": 23.2, "surface_cell": {"a": 6.56, "b": 13.12, "gamma": 90.0}}}, "values": {"mean_surface_energy_J_per_m2": 1.05, "ionisation_energy_eV": [5.88, 5.73], "electron_affinity_eV": [3.24, 3.09], "ionisation_energy_hse06_eV": [6.51, 6.35], "electron_affinity_hse06_eV": [2.95, 2.79], "filled_surface_states_above_valence_top_eV": 0.31, "mean_tensile_surface_stress_averaged_over_directions_N_per_m": 1.5, "outer_atoms_move_out_from_slab_middle_A": [{"Ca": -0.77}, {"Ca": -1.25}]}, "ground_state": {"method": "r²SCAN", "program": "dft", "energy_above_hull_meV_per_atom": 16, "magnetic_order": "none"}, "notes_on_the_results": {"notes": ["Relaxing forms new Ca–O bonds of 2.27 Å in place of severed ones.", "It moves Ca atoms by up to 2.0 Å, so the values are of a face that has rearranged, and may no longer end as it was cut.", "Another cut of this face gives 1.11 J/m².", "The remaining notes are on the crystal's structure and ground state.", "The crystal lies 16 meV per atom above another structure of this formula, one built by analogy with a form of SrIn₂O₄, in space group Pnma."]}, "run_times": {"this_property": ["The learned potential PET-OMat, first guess at the structure, which DFT may not use (14 atoms): 10 s on 4 vCPUs (Intel Xeon).", "The learned potential PET-OMat, screening and relaxations of candidate slabs, 4 runs (at most 128 atoms): from 76 s (1 face) to 11 min (7 faces) on 16 vCPUs (AMD EPYC), summing to 22 min.", "r²SCAN single point, 18 runs: from 16 s (84 atoms, 2 k-points, cell with vacuum) to 6.4 min (112 atoms, 30 k-points, cell with vacuum) on 16 vCPUs (AMD EPYC), summing to 37 min.", "r²SCAN single point, 5 runs (14 atoms): from 10 s (72 k-points) to 2.5 min (1,080 k-points) on 4 vCPUs (AMD EPYC), summing to 5.5 min.", "r²SCAN single point, 2 runs (28 atoms): 12 s (54 k-points) and 13 s (48 k-points) on 4 vCPUs.", "r²SCAN single point (84 atoms, 8 k-points, cell with vacuum): 4 s on one H100 GPU.", "r²SCAN single point, 3 runs: from 55 s (112 atoms, 9 k-points, cell with vacuum) to 59 s (28 atoms, 117 k-points) on 16 vCPUs, summing to 2.8 min.", "r²SCAN relaxation in a fixed cell, 2 runs (cell with vacuum): 61 s (84 atoms, 6 k-points, 4 steps) and 2.1 min (112 atoms, 4 k-points, 6 steps) on 16 vCPUs.", "r²SCAN relaxation in a fixed cell (84 atoms, 4 k-points, cell with vacuum, 5 steps): 98 s on 4 vCPUs (AMD EPYC 9R45).", "r²SCAN relaxation in a fixed cell, 3 runs (cell with vacuum): from 84 s (140 atoms, 4 k-points, 5 steps) to 2.7 min (168 atoms, 4 k-points, 6 steps) on 16 vCPUs (AMD EPYC), summing to 6.1 min.", "r²SCAN single point with band energies, 3 runs (cell with vacuum): from 3.9 min (140 atoms, 9 k-points, bands at 12 k-points) to 5.9 min (168 atoms, 9 k-points, bands at 14 k-points) on 16 vCPUs (AMD EPYC), summing to 15 min.", "r²SCAN single point with band energies (14 atoms, 4×4×4 k-mesh, bands at 1 k-point): 8 s on 4 vCPUs (AMD EPYC).", "HSE06 single point with band energies (14 atoms, 4×4×4 k-mesh, bands at 1 k-point): 23 s on 16 vCPUs (Intel Xeon).", "HSE06 single point, 3 runs (cell with vacuum): from 82 s (84 atoms, 2 k-points) to 6.6 min (112 atoms, 4 k-points) on 16 vCPUs (AMD EPYC), summing to 10 min.", "Together these used 26 vCPU-hours and 4 s of an H100.", "These runs were for 8 cuts of its faces together."]}}